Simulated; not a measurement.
{"formula": "RbH5", "space_group": "C2/m", "property": "electric field gradients and quadrupole couplings", "method": {"name": "r²SCAN", "program": "dft", "known_error": "In our tests on 74 crystals, 83 quadrupole couplings of various elements lay typically 10% from the measured ones, and within 25% four times in five, though small ones can be far off."}, "notes": ["The gradients are for atoms at rest. Vzz is the tensor's principal value of largest size. A coupling is the size of eQVzz/h, for the isotope's tabulated quadrupole moment Q (Stone, IAEA, INDC(NDS)-0833, 2021). A site's number counts its element's sites in the structure's order.", "Our tests had no ²H.", "The remaining notes are on the crystal's structure and ground state.", "The gap in r²SCAN is typically 20 to 30% too narrow, by our tests."], "values": {"sites": {"Rb": {"Vzz_1e21_V_per_m2": -2.8, "asymmetry": 0.73, "Vzz_axis": "at 26° to the line to its nearest atom, an H", "isotope": "87Rb", "quadrupole_coupling_size_MHz": 9.03, "highest_NQR_line_MHz": 4.9}, "H1": {"Vzz_1e21_V_per_m2": 0.065, "asymmetry": 0.46, "isotope": "2H", "quadrupole_coupling_size_MHz": 0.0045, "highest_NQR_line_MHz": 0.0039}, "H2": {"Vzz_1e21_V_per_m2": 2.84, "asymmetry": 0.01, "isotope": "2H", "quadrupole_coupling_size_MHz": 0.196, "highest_NQR_line_MHz": 0.148}, "H3": {"Vzz_1e21_V_per_m2": 2.35, "asymmetry": 0.0, "isotope": "2H", "quadrupole_coupling_size_MHz": 0.162, "highest_NQR_line_MHz": 0.122}}}, "structure": {"cell": {"a": 7.776, "b": 5.054, "c": 4.887, "beta": 126.65}, "sites": [["Rb", "2a", 0, 0, 0], ["H", "2d", 0, 0.5, 0.5], ["H", "4i", 0.2726, 0, 0.7471], ["H", "4i", 0.3423, 0, 0.684]], "relaxed_in": "r²SCAN", "starting_structure": "a calculated one from the Alexandria database"}, "ground_state": {"method": "r²SCAN", "program": "dft", "energy_above_hull_meV_per_atom": 57, "magnetic_order": "none"}, "run_times": {"this_property": ["r²SCAN single point with electric field gradients (6 atoms, 8×8×8 k-mesh): 4 s on 4 vCPUs (Intel Xeon)."]}}